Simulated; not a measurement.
{"formula": "Zn2TiO4", "space_group": "Imma", "property": "surface energy and band edges", "of": {"face": "(0 0 1)", "terminations": ["Zn, with 2 O at 0.75 Å beneath it as cut", "Ti2O4, with Zn at 1.20 Å beneath it as cut"]}, "method": {"name": "r²SCAN on a slab, with HSE06 for the band edges that are marked so", "program": "dft", "known_error": "In our tests on ten faces, ionisation energies were on average 0.4 eV off in HSE06 and 0.8 in r²SCAN, and up to 1.1 and 1.7 too low (MgO), and seven faces' affinities 0.3 and 0.4 eV off on average, and up to 0.9 and 1.2; the surface energy is untested."}, "notes": ["The cut breaks 11.4 Zn–O (2.00 to 2.18 Å) and 5.7 Ti–O (1.94 Å) bonds per nm², for the two new faces together.", "The slab's two sides differ, so its energy and stress are their means, and any pair of numbers is in the order of the terminations.", "The slab is bare and stoichiometric. A learned potential (PET-OMat) chose its cut and starting positions, from which r²SCAN relaxed it, with its middle held. A reconstruction may have been missed.", "The remaining notes are on the crystal's structure and ground state.", "The gap in r²SCAN is typically 20 to 30% too narrow, by our tests."], "caution": "Some of these results are doubtful; see the notes after them.", "values": {"mean_surface_energy_J_per_m2": 1.1, "ionisation_energy_eV": [6.07, 6.25], "electron_affinity_eV": [4.21, 4.39], "ionisation_energy_hse06_eV": [6.79, 7.03], "electron_affinity_hse06_eV": [3.63, 3.88], "mean_tensile_surface_stress_averaged_over_directions_N_per_m": 0.6, "outer_atoms_move_out_from_slab_middle_A": [{"Zn": -0.76}, {"O": -0.01, "Ti": -0.22}]}, "structure": {"cell": {"a": 5.883, "b": 5.96, "c": 8.612}, "sites": [["Zn", "4c", 0.25, 0.25, 0.25], ["Zn", "4e", 0, 0.25, 0.6388], ["Ti", "4a", 0, 0, 0], ["O", "8h", 0, 0.0131, 0.2255], ["O", "8i", 0.2246, 0.25, 0.997]], "relaxed_in": "r²SCAN", "starting_structure": "a calculated one from the Materials Project", "slab": {"atoms": 70, "thickness_A": 21.5, "surface_cell": {"a": 5.88, "b": 5.96, "gamma": 90.0}}}, "ground_state": {"method": "r²SCAN", "program": "dft", "energy_above_hull_meV_per_atom": 31, "magnetic_order": "none"}, "notes_on_the_results": {"notes": ["Relaxing forms new Zn–O bonds of 1.87 Å in place of severed ones.", "It moves Zn atoms by up to 1.3 Å, so the values are of a face that has rearranged, and may no longer end as it was cut.", "The remaining notes are on the crystal's structure and ground state.", "Another structure of this formula, a measured one (COD 1544334) in space group P4_322, lies 19 meV per atom below the crystal."]}, "run_times": {"this_property": ["The learned potential PET-OMat, first guess at the structure, which DFT may not use (14 atoms): 8 s on 4 vCPUs (AMD EPYC).", "The learned potential PET-OMat, screening and relaxations of candidate slabs, 3 runs (at most 128 atoms): from 3.2 min (1 face) to 12 min (12 faces) on 16 vCPUs (AMD EPYC), summing to 20 min.", "r²SCAN relaxation in a fixed cell, 6 runs (cell with vacuum): from 23 s (42 atoms, 9 k-points, 6 steps) to 94 s (140 atoms, 4 k-points, 8 steps) on 16 vCPUs (AMD EPYC), summing to 5.2 min.", "r²SCAN single point, 12 runs: from 13 s (42 atoms, 9 k-points, cell with vacuum) to 1.8 min (70 atoms, 100 k-points, cell with vacuum) on 16 vCPUs (AMD EPYC), summing to 8.1 min.", "r²SCAN single point, 3 runs: from 12 s (14 atoms, 96 k-points) to 17 s (28 atoms, 40 k-points) on 4 vCPUs (AMD EPYC), summing to 42 s.", "r²SCAN single point with band energies, 3 runs (cell with vacuum): from 88 s (70 atoms, 16 k-points, bands at 38 k-points) to 3.1 min (140 atoms, 9 k-points, bands at 16 k-points) on 16 vCPUs (AMD EPYC), summing to 6.7 min.", "r²SCAN single point with band energies, 2 runs (14 atoms, bands at 1 k-point): 6 s (48 k-points) and 7 s (4×4×4 k-mesh) on 4 vCPUs (AMD EPYC).", "HSE06 single point (14 atoms, 4×4×4 k-mesh): 14 s on 16 vCPUs (AMD EPYC).", "HSE06 single point, 3 runs (cell with vacuum): from 59 s (42 atoms, 9 k-points) to 2.0 min (84 atoms, 4 k-points) on 16 vCPUs (AMD EPYC), summing to 4.8 min.", "Together these used 12 vCPU-hours.", "These runs were for 3 cuts of its faces together."]}}